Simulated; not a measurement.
{"formula": "Nb2Fe3Ni", "space_group": "P6_3/mmc", "property": "magnetic ground state among collinear orders", "method": {"name": "r²SCAN", "program": "dft", "known_error": "On metals of V to Ni other than oxides and halides in our tests, it told rightly whether a magnet has a net moment or is an antiferromagnet in 82 of 96, made strong magnets' net moments 14% too large on average, and gave moments to 13 of 22 that have no magnetic order. Its competing phases and elements may have used any of our builds. Put on one zero, their energies agreed within 0.13 meV per atom in nine of ten, but about one magnetic run in fifty ended in another state."}, "notes": ["The moments are spins alone, and a site's is that within a sphere whose radius is about 0.4 of its atom's shortest bond.", "r²SCAN puts the magnetic metals Cr, Fe and Co too low in energy beside many of their compounds, so one that has been made can seem unstable, most of all where that element is among its competing phases.", "Plain r²SCAN's moments in the antiferromagnetic metals that we tested were about right where the measured ones are large, but 1 to 2 μB too high where those are about 2 μB or less. Plain r²SCAN also gives moments, small or large, to many metals that have no magnetic order."], "caution": "Some of these results are doubtful; see the notes after them.", "structure": {"cell": {"a": 4.799, "c": 7.989}, "sites": [["Nb", "4f", "1/3", "2/3", 0.0588], ["Fe", "6h", 0.8311, 0.6622, 0.25], ["Ni", "2a", 0, 0, 0]], "relaxed_in": "r²SCAN", "starting_structure": "a calculated one from the Alexandria database"}, "values": {"magnetic_order": "antiferromagnetic", "kind_of_order_is_decided_in_this_method": true, "net_moment_μB_per_formula_unit": 0.0, "site_moments_μB": {"Nb": [0.22, -0.22], "Fe": [2.4, -2.4]}, "list_of_orders": [{"order": "the ground state's order (spins opposed in none of the Fe–Fe pairs at 2.38 Å, none at 2.46 Å, none at 4.19 Å and all at 4.23 Å)", "energy_meV_per_magnetic_atom": -68}, {"order": "spins opposed in none of the Fe–Fe pairs at 2.38 Å, none at 2.46 Å, none at 4.19 Å and half at 4.23 Å", "energy_meV_per_magnetic_atom": -25}, {"order": "spins opposed in none of the Fe–Fe pairs at 2.38 Å, 2/3 at 2.46 Å, 2/3 at 4.19 Å and 2/3 at 4.23 Å", "energy_meV_per_magnetic_atom": -13.0}, {"order": "spins opposed in none of the Fe–Fe pairs at 2.38 Å, 2/3 at 2.46 Å, 2/3 at 4.19 Å and 1/3 at 4.23 Å", "energy_meV_per_magnetic_atom": -4.5}, {"order": "parallel spins", "energy_meV_per_magnetic_atom": 0}]}, "ground_state": {"method": "r²SCAN", "program": "dft", "energy_above_hull_meV_per_atom": 15}, "notes_on_the_results": {"notes": ["By their coarse meshes of k-points, the list's energies can be several meV off.", "Spins are parallel out to 4.16 Å, and opposed in all of the Fe–Fe pairs at 4.23 Å and in none at 4.80 Å. The spins form alternating (001) layers, 4.0 Å apart.", "This is the lowest state found from 15 collinear starts. The list's distances and energies, per Fe, are from rougher runs with fewer k-points, on the structure relaxed from parallel spins. With the two compared states relaxed and with the full k-points, this state lies 76 meV per Fe below parallel spins. The list leaves out further states, from +57 up."]}}